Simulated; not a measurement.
{"formula": "SrLa14Mg", "space_group": "P4/mmm", "property": "plasma frequency and Fermi velocity", "method": {"name": "r²SCAN", "program": "The DFT code and BoltzTraP2 26.3.1", "known_error": "In our tests on 28 metals, its plasma frequencies missed the measured ones by 13% in the median and were mostly too high, most of all in the magnets Fe and FeSn, at 1.7 and 2.6 times the measured."}, "notes": ["BoltzTraP2 interpolated the bands from 4446 irreducible k-points. The sums over the Fermi surface are at 300 K, without spin–orbit coupling. The plasma frequency is Drude's, unscreened. All electrons are taken to have one mean free path λ, which isn't calculated. Correlations that make electrons heavier are left out.", "These are the figures of the magnetic order that is given, and can change much with that order."], "caution": "The crystal's structure or ground state is in some doubt; see the notes after the results.", "values": {"plasma_frequency_eV": 2.25, "rms_fermi_velocity_1e5_m_per_s": 2.31, "resistivity_times_mean_free_path_1e-16_ohm_m2": 24.6, "lowest_plasma_frequency_eV": 2.16, "highest_plasma_frequency_eV": 2.41, "resistivity_times_mean_free_path_along_best_axis_1e-16_ohm_m2": 21.6, "resistivity_times_mean_free_path_along_worst_axis_1e-16_ohm_m2": 26.4, "spin_polarisation_of_current_percent": -1}, "structure": {"cell": {"a": 7.515, "c": 10.444}, "sites": [["Sr", "1a", 0, 0, 0], ["La", "1b", 0, 0, 0.5], ["La", "1d", 0.5, 0.5, 0.5], ["La", "2e", 0, 0.5, 0.5], ["La", "2f", 0, 0.5, 0], ["La", "8r", 0.2633, 0.2633, 0.2528], ["Mg", "1c", 0.5, 0.5, 0]], "relaxed_in": "r²SCAN", "starting_structure": "a calculated one from the Alexandria database"}, "ground_state": {"method": "r²SCAN", "program": "dft", "energy_above_hull_meV_per_atom": 58, "magnetic_order": "ferromagnetic", "kind_of_order_is_decided_in_this_method": false}, "notes_on_the_results": {"notes": ["The plasma frequency is 2.16 eV in the ab plane and 2.41 along c, with a root mean square of 2.25.", "The resistivity times λ is 26.4 × 10⁻¹⁶ Ω m² in the ab plane and 21.6 along c, with a harmonic mean of 24.6.", "The mean plasma frequency is 1.58 eV for the majority spin and 1.60 eV for the minority spin, which add in squares. In these sums the two spins have 0.60 and 0.74 states per eV and atom, with root-mean-square velocities of 2.43 and 2.20 × 10⁵ m/s. With one relaxation time, the current's spin polarisation is 1%, in favour of the minority spin.", "The remaining notes are on the crystal's structure and ground state.", "The magnetic order is undecided, since the lowest states are too close to rank with confidence. DFT often gives a metal weak moments that the real one lacks, so this one's may not be real."]}, "run_times": {"this_property": ["r²SCAN single point with band energies, 23 runs (16 atoms, 392 k-points, spin-polarised): from 2.3 min (bands at 315 k-points) to 11 min (bands at 546 k-points) on 16 vCPUs, summing to 1.8 h.", "BoltzTraP2, band interpolation and Boltzmann transport, 6 runs (16 atoms): from 3 s (41 bands, 24 irreducible k-points) to 44 s (47 bands, 1,638 irreducible k-points) on 4 vCPUs (AMD EPYC), summing to 71 s.", "BoltzTraP2, band interpolation and Boltzmann transport (16 atoms, 47 bands, 4,446 irreducible k-points): 1.9 min on 32 vCPUs (AMD EPYC).", "Together these used 29 vCPU-hours."]}}